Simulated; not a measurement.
{"formula": "Zn3InGaO6", "space_group": "R3m", "property": "point defect", "of": {"defect": "Al on Zn's site", "site": ["Zn", "3a", 0, 0, 0.1243]}, "method": {"name": "r²SCAN supercell at one k-point, searched from several starting structures in PBEsol, relaxed in VASP, given its energies by single points in our DFT code, corrected for its size, and set against HSE06's band edges", "program": "VASP 6.6.1 for the supercells' structures, with our DFT code for their energies, our DFT code for the band edges and the permittivity, and pydefect 0.10.1 for the correction", "known_error": "Twenty donors' levels were 0.15 eV from measured ones on average, but the seven deeper than 0.1 eV were 0.4 off and the worst 1.4; formation energies were 0.5 eV off for Schottky and Frenkel pairs, nearly all in halides, and a like calculation of neutral oxygen vacancies was 0.8 eV off. All those tests but the oxygen vacancies' had VASP's energies for the supercells, and not our DFT code's. The cells weren't relaxed again in our DFT code, which would usually change the energies only slightly."}, "notes": ["Charges from +1 to −1 were calculated, in a supercell of 99 atoms whose images lie 9.9 Å apart. There, at one mean-value k-point, away from Γ, VASP relaxed twelve defect structures with PBEsol, and then, with r²SCAN, the best at each charge that the defect held. A relaxation stops, often at its first step in the second functional, once it is predicted to gain under 4 meV more in the first or 8 meV in the second, and that gain is counted. One that runs out of steps may have up to 50 meV left. The size correction (after Kumagai and Oba) uses a static permittivity of 9.6 to 11.5 by axis. Of three sites it is on the one that is lowest at a charge of +1, by 0.00 and 0.03 eV in PBEsol. Its other charges were started only there, and on another site its levels may differ.", "The remaining notes are on the crystal's structure and ground state.", "The gap of an oxide of Zn, Cd, In or tetravalent Sn in r²SCAN is often half the real one."], "caution": "Some of these results are doubtful; see the notes after them.", "structure": {"cell": {"a": 3.288, "c": 41.393}, "sites": [["Zn", "3a", 0, 0, 0], ["Zn", "3a", 0, 0, 0.1243], ["Zn", "3a", 0, 0, 0.5197], ["In", "3a", 0, 0, 0.2599], ["Ga", "3a", 0, 0, 0.3955], ["O", "3a", 0, 0, 0.0624], ["O", "3a", 0, 0, 0.1719], ["O", "3a", 0, 0, 0.3481], ["O", "3a", 0, 0, 0.4431], ["O", "3a", 0, 0, 0.5671], ["O", "3a", 0, 0, 0.9528]], "relaxed_in": "r²SCAN", "starting_structure": "a calculated one from the Materials Project"}, "values": {"host_band_gap_eV": 2.8, "stable_charges": [1, 0], "further_charges_may_be_stable": true, "transition_levels": [{"charges": "+1/0", "above_valence_band_eV": 2.77, "below_conduction_band_eV": 0.03, "kind": "shallow donor"}], "formation_energy_with_fermi_level_at_valence_band_top_eV": {"+1": -2.4, "0": 0.37}, "formation_energy_with_fermi_level_in_mid_gap_eV": -1.0, "growth_for_these_energies": {"favours_the_defect": "most", "chemical_potentials_from_elements_at_0_K_eV": {"Al": -3.9, "Zn": -0.21}, "in_equilibrium_with": ["the phases into which the crystal would decompose, in its place", "solid In₂O₃ from the Materials Project", "solid ZnO from the Materials Project", "solid InO from Alexandria", "solid ZnAl₂O₄ from the Materials Project"]}}, "ground_state": {"method": "r²SCAN", "program": "our DFT code", "energy_above_hull_meV_per_atom": 14, "magnetic_order": "none"}, "notes_on_the_results": {"notes": ["Aligned by the mean electrostatic potential, HSE06's valence-band top lies 0.92 eV below r²SCAN's, and its conduction-band bottom 0.32 eV above r²SCAN's, whose gap is 1.55 eV with the supercell's settings. Unless it is said below, a deep level stays put while those edges move, so its depth changes by that edge's shift.", "The formation energies and levels are from single points in our DFT code with r²SCAN, at the same k-point, on the structures that VASP relaxed: the perfect cell's and the defect's at a charge of +1. The elements' energies are our DFT code's too, as the chemical potentials are. The structures, the spins, the orbitals that decide which states count and the band masses are VASP's. So are r²SCAN's own gap and band edges above.", "The level (+1/0) is shallow: no deeper state of its electron was found by a search that began in PBEsol, and a hydrogen-like model with a calculated band mass of 0.23 free-electron masses binds it by roughly 0.03 eV.", "At a charge of +1, it has 4 O at 1.81 Å, where Zn had 4 O at 1.99 Å.", "These energies put the crystal 14 meV per atom above its competing phases of other formulas, which is within the functional's error, so it is taken as level with them, which narrows the chemical potentials' range or fixes them.", "At a charge of −1 the extra electrons spread widely from each of the search's usual starting structures that settled in PBEsol, whose conduction band lies too low. So four distorted starting structures were relaxed again at a k-point where that band lies 0.60 eV higher. None gave a settled structure with those electrons localised in the gap. A DX centre isn't ruled out.", "O₂ is taken as no richer than at 1000 K and 1 bar, and all else is at 0 K. With the Fermi level less than 2.40 eV above the valence-band top its energy is below zero, so it would form until it had pushed the Fermi level back.", "Only the nearest neighbours are listed, so longer bonds may be left out. HSE06 often makes so wide a gap too narrow, by a few tenths of an eV or, in the widest, by over 2 eV, so levels may lie further from one edge or both than is given, and one just inside the true gap may be missed. The edges' error also passes into the formation energies of charged states, and of those with a shallow or localised carrier."]}, "run_times": {"this_property": ["Our DFT code, r²SCAN single point, 3 runs: from 7 s (11 atoms, 100 k-points) to 49 s (99 atoms, 1 k-point) on 4 vCPUs (Intel Xeon), summing to 89 s.", "Our DFT code, HSE06 single point with band energies (11 atoms, 100 k-points, bands at 1 k-point): 48 s on 16 vCPUs (AMD EPYC).", "Our DFT code, r²SCAN single point with band energies (11 atoms, 169 k-points, bands at 4 k-points): 10 s on 4 vCPUs (AMD EPYC).", "Our DFT code, r²SCAN DFPT Γ-point phonons, permittivity and Born charges with their ground state (11 atoms, 128 k-points, further k-points of its own for the field's response): 62 s on 16 vCPUs (AMD EPYC).", "pydefect, finite-size charge corrections, 11 runs: 2 to 4 s each on 4 vCPUs, summing to 24 s.", "Its runs, timed or not, include those on the perfect crystal, and any on an element, but not those behind its hull of competing phases."]}}